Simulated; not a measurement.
{"film": "amorphous InGaZnO₄ of low density (4.75 g/cm³)", "defect": "an oxygen vacancy", "method": "Plane-wave PAW DFT in VASP 6.6.1, with the potentials In_d, Ga_d_GW, Zn, O and H, at 450 eV, in a periodic amorphous cell of about 72 metal atoms, made self-consistent at the one k-point (¼, ¼, ¼). Each run begins with a rough one in PBEsol, which in a charged cell gives a BRMIX warning, as it starts from neutral atoms. Every run is a single point at a structure that r²SCAN relaxed in our DFT code, in a cell that a learned potential had quenched. A defect's structure is a minimum from a search about one site. It needn't be the lowest there, nor its charge the stable one. The cell has one defect for about 100 O, and a uniform background cancels any charge. Its O are matched to the perfect film's by the least movement, which also names any vacant site, and a distance from the defect is from the nearest of that site and its H. r²SCAN and LAK are meta-GGAs, and HSE06 is a screened hybrid. A shift is a core electron's binding energy, as XPS sees it, less its element's mean in the perfect cell. An initial-state shift has no hole, and is that of the depth of r²SCAN's 1s level, for the metals too. A shift with the hole comes from the cost in total energy of taking an electron from one atom's O 1s, In 3d, Ga 2p or Zn 2p shell and out of the cell, while the valence electrons relax, without spin, and the atoms and the other core electrons are held. That cost less the 1s level's depth is set against its mean over eight O, or two atoms of that metal, drawn at random from the perfect cell, and the difference is added to the initial-state shift. A defect's cell is aligned with the perfect one on the levels of the half of the atoms that lie furthest from the defect. The atoms described are any hydroxyl's O, the nearest metal to any H on metal and, where electrons are trapped, the nearby metal or pair of metals whose spheres gain most s electrons in r²SCAN. Beside an H, those must also match the metals that hold the electrons in our DFT code. If that leaves no O or no metal, the most changed one is added, which is that within 4 Å whose 1s level the defect moves most, up or down. In, Ga and Zn count as bonded to O within 2.65, 2.35 and 2.5 Å, and to H within 2.45, 2.2 and 2.25, and H to O within 1.3.", "film's_making": "The film is modelled by 8 cubic, periodic and stoichiometric cells of 168 atoms, with no surface and no hydrogen of their own. A learned potential cooled each from a melt, at 10 K/ps from 1,900 to 700 K, in a swollen box that it then released, which left it less dense, with wider voids. r²SCAN relaxed the cells to zero pressure, though a cube keeps a shear stress of about 1 GPa, and aged them: it put a vacancy (neutral, and +2) or a proton at each O, or a hydride beside each metal atom, relaxed, undid that and relaxed again, and kept any form that was over 0.04 eV lower with no O–O or metal–metal bond. A wider search can still find lower ones. A sputtered or ALD film isn't made so, and its structure may differ.", "known_errors": "An initial-state shift can have the wrong sign beside a defect: in our first 450 or so defects, r²SCAN's hole added 0.4 to 1.0 eV at a hydroxyl, and took 0.3 to 1.0 eV from a metal with trapped electrons, 0.2 ± 0.1 from a hydride's metal and 0.1 ± 0.2 from an O beside a vacancy. Beside a charged defect that was alone, with no free carriers, the shifts would be roughly 0.2 eV higher for each positive charge and lower for each negative one, which can be 100% of them, and that isn't added. The few drawn atoms leave the zero of the shifts with a hole unsure by about 0.04 eV, or 8% of a shift of 0.5 eV. In five defects' cells, a cutoff of 600 eV or four k-points moved r²SCAN's shifts by at most 0.01 eV, or 2% of their mean size. Between gases, such shifts were within about 5% of those of PySCF with all electrons, though each metal had only two or three gases. No larger cell was tried, and no second code has repeated a film.", "lab_check": "Against hydroxyls' measured O 1s shifts in eight crystalline hydroxides and oxyhydroxides, r²SCAN's were 14% (0.16 eV) off on average, mostly too small, which passes our bar of 25%. LAK's and HSE06's were 12% off. In amorphous InGaZnO₄, ZnGa₂O₄ and ZnAl₂O₄, seven separations of O 1s from a metal's line, less the same in that metal's own oxide, were 92% (0.23 eV) off in r²SCAN, which misses that bar, though the sources themselves scatter by 0.1 to 0.3 eV. The shifts of metal–metal bonds in GaSe and InSe had the right sign and were 33% too small, but are too few for a test. No shift at a vacancy or a hydride was checked.", "series": "XPS shifts: oxygen vacancies in amorphous InGaZnO₄ of low density (4.75 g/cm³)", "cell": {"name": "cell 3, site 135", "atoms_with_no_defect": "In24 Ga24 Zn24 O96", "side_Å": 13.65, "film's_density_g/cm³": 4.75}, "charge": "0", "metals_about_the_vacant_site_in_the_perfect_film": "In2Ga", "atoms_within_4_Å_of_the_defect_or_described_below,_by_their_numbers_in_this_cell,_xyz_in_Å": "the vacant site: 0.00 0.00 0.00; In 0: -0.02 -1.34 -1.09; Ga 45: 0.30 -0.38 1.67; In 16: 1.09 1.43 -0.31; O 117: 2.14 -0.15 1.83; O 137: -0.70 0.80 2.64; O 82: 0.35 1.70 -2.28; O 128: 1.05 -2.88 -0.12; O 146: -0.26 -1.98 2.34; O 159: 0.48 2.94 0.89; O 152: -1.58 -2.70 -0.75; O 122: 3.09 1.20 -0.55; O 103: 0.22 -1.34 -3.11; Zn 56: -0.70 -3.24 0.84; In 5: 3.69 -0.67 0.41; In 19: -1.01 2.84 2.46; O 124: 3.32 -1.36 -1.54", "atoms": [{"line": "O 1s of atom 137", "is": "the most changed O within 4 Å", "neighbours_(and_how_many_O_each_metal_has)": "Ga at 1.82 Å (3 O), Zn at 1.94 Å (4 O), In at 2.07 Å (5 O)", "from_the_defect_Å": 2.84, "in_the_perfect_film": "Ga at 1.82 Å (4 O), Zn at 1.92 Å (4 O), In at 2.05 Å (5 O)", "moved_from_there_Å": 0.2, "initial-state_shift_in_r²SCAN_eV": 0.08, "of_which_the_change_from_the_perfect_film_eV": 0.22, "shift_with_the_hole_eV": {"r²SCAN": 0.04, "LAK": 0.02, "HSE06": 0.04}}, {"line": "In 3d of atom 0", "is": "a metal with a share of the trapped electrons", "neighbours": "O at 2.04, 2.10 and 2.10 Å; nearest metal Zn at 2.79 Å", "from_the_defect_Å": 1.73, "in_the_perfect_film": "O at 2.00, 2.06, 2.07 and 2.08 Å; nearest metal Zn at 2.79 Å", "moved_from_there_Å": 0.33, "s_electrons_gained_in_r²SCAN": 0.07, "initial-state_shift_in_r²SCAN_eV": 0.34, "of_which_the_change_from_the_perfect_film_eV": 0.49, "shift_with_the_hole_eV": {"r²SCAN": -0.18, "LAK": -0.18, "HSE06": -0.18}}, {"line": "In 3d of atom 16", "is": "a metal with a share of the trapped electrons", "neighbours": "O at 2.02, 2.03 and 2.12 Å; nearest metal Ga at 2.80 Å", "from_the_defect_Å": 1.83, "in_the_perfect_film": "O at 2.02, 2.02, 2.10 and 2.12 Å; nearest metal Ga at 3.06 Å", "moved_from_there_Å": 0.28, "s_electrons_gained_in_r²SCAN": 0.05, "initial-state_shift_in_r²SCAN_eV": 0.39, "of_which_the_change_from_the_perfect_film_eV": 0.47, "shift_with_the_hole_eV": {"r²SCAN": -0.01, "LAK": -0.04, "HSE06": -0.02}}], "other_atoms_within_4_Å": {"columns": "the atom (and its neighbours), its distance from the defect in Å, its initial-state shift in r²SCAN, and the change in that from the perfect film, in eV", "rows": ["Ga 45 (3 O, was 4 O) 1.74 0.54 0.78", "O 117 (InGaZn) 2.82 0.26 0.19", "O 82 (In2Ga) 2.86 0.28 0.09", "O 128 (InGaZn) 3.06 -0.71 -0.09", "O 146 (Ga2Zn) 3.08 0.15 0.06", "O 159 (In2Zn) 3.11 -0.26 0.03", "O 152 (InZn2) 3.22 -0.62 -0.03", "O 122 (In2Zn) 3.36 -0.44 -0.07", "O 103 (In2Zn) 3.39 -0.07 -0.13", "Zn 56 (4 O) 3.42 -0.14 0.02", "In 5 (5 O) 3.77 -0.14 0.02", "In 19 (5 O) 3.89 -0.03 0.05", "O 124 (In2Zn) 3.90 -0.70 -0.11"]}, "initial-state_shifts_in_r²SCAN_of_the_cell's_95_O": {"mean_change_from_the_perfect_film_of_the_10_within_4_Å_eV": 0.02, "greatest_eV": {"here": 0.85, "at_the_same_sites_in_the_perfect_film": 0.85}, "number_over_+0.8_eV": {"here": 1, "at_the_same_sites_in_the_perfect_film": 1}}, "mean_seconds_for_one_hole_on_16_vCPUs,_with_the_last_two_starting_from_r²SCAN's_orbitals": {"the start in PBEsol": 317, "r²SCAN": 469, "LAK": 517, "HSE06": 2767}, "run_times": ["r²SCAN ground state, with core levels and field gradients, in VASP, 2 runs (167 to 168 atoms): 891 to 928 s each on 16 vCPUs (AMD EPYC, Intel Xeon).", "single points with a core hole in r²SCAN, then LAK, then HSE06, in VASP, 3 runs (167 atoms): 3,401 to 4,859 s each on 16 vCPUs (AMD EPYC, Intel Xeon).", "LAK ground state, with core levels and field gradients, in VASP (167 atoms): 1,191 s on 16 vCPUs (AMD EPYC).", "HSE06 ground state, with core levels and field gradients, in VASP (167 atoms): 3,793 s on 16 vCPUs (AMD EPYC)."]}